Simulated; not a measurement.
{"formula": "Mg2HgZnSe4", "space_group": "I-42m", "property": "large polarons", "method": {"name": "r²SCAN+rVV10, by Fröhlich's model and Feynman's solution of it, from the band masses, the Born charges and the vibrations at Γ, with the response to a field in r²SCAN", "program": "dft", "known_error": "In our tests on six simple semiconductors and halides, the electrons' coupling lay within 20% of the value that follows from measurements in five (listed by Devreese, arXiv:cond-mat/0004497) and was half of it in CuCl (whose measured phonon we took from memory), and holes, edges of d or f bands and compounds of Pb, Bi or Po weren't tested."}, "notes": ["Spin–orbit coupling is left out. Where an edge is made of the levels of Hg or Se, other than s levels, it can change that carrier's mass severalfold, and the other values change with the mass.", "Masses are in electron masses, at the polar phonons' energy from each band edge, and α is the Fröhlich coupling. The model leaves out short-range forces, which can trap a carrier whatever its α.", "The remaining notes are on the crystal's structure and ground state.", "The gap in r²SCAN+rVV10 is typically 20 to 30% too narrow, by our tests.", "With spin–orbit coupling a gap in r²SCAN+rVV10 is usually too narrow, so it needn't be nearer the real one than the gap without."], "structure": {"cell": {"a": 5.936, "c": 11.681}, "sites": [["Mg", "4d", 0, 0.5, 0.25], ["Hg", "2a", 0, 0, 0], ["Zn", "2b", 0, 0, 0.5], ["Se", "8i", 0.2338, 0.2338, 0.3747]], "relaxed_in": "r²SCAN+rVV10", "starting_structure": "a calculated one from the Alexandria database"}, "values": {"electron_frohlich_coupling": 0.687, "electron_polaron_binding_meV": 16, "electron_polaron_mass_m_e": 0.17, "hole_frohlich_coupling": 1.52, "hole_polaron_binding_meV": 36, "hole_polaron_mass_m_e": 1.1, "mean_longitudinal_polar_phonon_meV": 23}, "ground_state": {"method": "r²SCAN+rVV10", "program": "dft", "energy_above_hull_meV_per_atom": 29, "magnetic_order": "none"}, "notes_on_the_results": {"notes": ["ε∞ is 5.93 and ε₀ is 10.0, and 1/ε∞ − 1/ε₀, as a mean over directions, is 0.0687. The longitudinal polar modes that screen most lie between 6 and 40 meV. One mean stands for them only roughly.", "Electrons, at Γ: the conductivity mass is 0.15, and α uses ⟨√m⟩² = 0.15. Summed over the polar modes, α is 0.69, and with a mean phonon of 23 meV the length √(ħ/2mω) is 33.0 Å. The polaron is bound by 16.1 meV, and its mass is 0.17.", "Holes, at Γ: the conductivity mass is 0.82, and α uses ⟨√m⟩² = 0.73, over 2 bands. Summed over the polar modes, α is 1.52, and with a mean phonon of 23 meV the length √(ħ/2mω) is 15.0 Å. The polaron is bound by 36.0 meV, and its mass is 1.1. With the band's anisotropy, the coupling adds to the polaron's mass, to first order, as α = 1.74 would in a round band. The bands' mixing, which is left out, would make the polaron heavier. By direction and band, the masses run from about 0.12 to 4.1 or more, so one mass stands for them only roughly. The band is no ellipsoid, and by a rough estimate its warping could change the polaron's mass by a tenth to a fifth.", "Each band within 0.12 eV of an edge is calculated out to 0.4 Å⁻¹ from it, and interpolated smoothly between the calculated directions. The conductivity mass is from the carriers' mean squared speed in those bands, by Boltzmann's weights. Their kT is set to two fifths of the phonons' energy, so that a parabolic band's current would be carried at that energy.", "For the coupling and the range of masses, a band is taken as a parabola in each direction, which understates α and the polaron's mass where it flattens further out. Where it doesn't reach the phonons' energy, the parabola is fitted where it comes nearest to that, and is rough. In the coupling, a split-off band counts by its Boltzmann factor at 300 K, or is left out if it's over 0.04 eV away and flat in some direction. A polaron's mass is the conductivity mass times the factor that Feynman's whole solution gives for the ellipsoid that best fits its band."]}, "run_times": {"this_property": ["r²SCAN+rVV10 finite-difference Γ-point phonons with their ground state (8 atoms, 75 k-points): 41 s on 16 vCPUs (AMD EPYC).", "r²SCAN DFPT permittivity and Born charges with their ground state (8 atoms, 75 k-points, 7×7×7 k-mesh for the density and further k-points of its own for the field's response): 94 s on 4 vCPUs (AMD EPYC).", "r²SCAN+rVV10 single point with band energies (8 atoms, 75 k-points, bands at 49 k-points): 13 s on 4 vCPUs (AMD EPYC).", "Together these used 18 vCPU-minutes."]}}